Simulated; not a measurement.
{"material": "amorphous Ni₅₃Ir₂₉N₁₃Si₅", "nominal_atomic_percent": {"Ir": 29.0, "N": 13.0, "Ni": 53.0, "Si": 5.0}, "how_its_cells_were_made": "The learned potential PET-MAD-S 1.6 cooled 6 melts of about 100 atoms (starting temperature 3100 to 3300 K) at 67 to 72 K/ps, with its pressure corrected to DFT's, to 45% of their starting temperature, and then to 300 K in a few ps. VASP, in r²SCAN at one k-point, without spin, then relaxed each glass's atoms and volume at 0 K. Springs keep nitrogen atoms from pairing while a cell is hot, so a real melt might lose that nitrogen as gas. So fast a quench leaves more disorder than a real glass has, and the composition may really crystallise or unmix. A quench can leave far fewer Si–N bonds than a sputtered film has.", "cell": "Number 5 of 6. One cell's values scatter about the glass's.", "atoms_in_the_cell": {"Ir": 29, "N": 13, "Ni": 53, "Si": 5}, "structure": {"method": "A learned potential's quench, relaxed in r²SCAN by VASP.", "cubic_cell_side_angstrom": 10.576, "positions_angstrom": {"Ir": [[4.25, 6.57, 8.11], [10.01, 9.96, 1.42], [9.08, 5.7, 9.65], [4.35, 4.0, 4.69], [9.92, 3.23, 10.16], [1.31, 5.68, 9.92], [0.43, 2.8, 2.21], [7.4, 6.13, 1.61], [1.85, 2.92, 0.01], [4.84, 2.13, 2.78], [9.85, 8.06, 6.21], [0.66, 7.42, 3.87], [0.32, 5.51, 5.62], [6.82, 9.99, 0.05], [8.61, 10.48, 3.67], [5.19, 8.6, 1.5], [1.95, 6.58, 1.85], [3.97, 2.28, 6.76], [4.67, 6.11, 2.05], [6.74, 5.67, 7.97], [6.22, 7.59, 9.71], [9.17, 5.64, 3.49], [3.03, 4.03, 8.55], [3.84, 10.38, 3.23], [8.68, 4.06, 5.58], [7.3, 2.29, 3.55], [3.52, 7.32, 10.43], [2.96, 3.99, 2.39], [4.57, 2.9, 0.2]], "N": [[2.02, 10.36, 2.52], [0.82, 8.77, 7.46], [0.22, 0.95, 7.25], [8.02, 2.66, 6.82], [3.4, 10.19, 8.38], [5.24, 5.49, 3.79], [6.38, 7.87, 5.4], [3.19, 9.08, 4.91], [0.92, 1.88, 3.99], [10.54, 9.61, 10.13], [6.55, 0.07, 6.51], [10.19, 9.06, 3.18], [7.97, 7.06, 0.03]], "Ni": [[4.95, 10.54, 7.4], [2.51, 8.44, 8.33], [4.62, 0.43, 0.84], [8.97, 8.52, 10.18], [0.94, 8.16, 0.07], [6.16, 4.01, 1.81], [5.55, 5.3, 10.29], [2.64, 9.12, 1.38], [3.36, 7.86, 3.52], [2.59, 5.79, 4.55], [6.32, 10.53, 2.72], [3.23, 0.18, 5.66], [8.83, 8.01, 3.87], [1.46, 9.05, 5.65], [5.93, 1.29, 9.41], [8.58, 3.79, 1.89], [5.09, 9.12, 5.01], [6.45, 7.51, 3.55], [1.16, 1.63, 5.83], [10.38, 5.25, 1.24], [7.7, 6.57, 5.59], [9.71, 2.08, 4.4], [6.77, 1.76, 1.1], [5.2, 6.36, 5.4], [1.72, 10.56, 7.74], [7.84, 1.16, 5.8], [7.4, 10.29, 8.16], [2.75, 2.14, 4.18], [5.53, 0.99, 5.06], [8.53, 1.11, 10.17], [5.66, 3.4, 8.56], [1.98, 6.0, 7.36], [2.12, 3.88, 6.13], [2.53, 1.28, 1.65], [9.24, 1.64, 7.91], [5.89, 8.13, 7.19], [3.31, 7.67, 6.12], [3.36, 1.29, 9.15], [4.57, 9.49, 9.55], [0.22, 4.48, 7.99], [7.76, 8.7, 1.89], [0.18, 7.33, 8.44], [0.51, 0.82, 10.16], [9.88, 0.02, 5.92], [7.6, 9.26, 5.81], [1.13, 2.29, 8.24], [8.35, 3.8, 8.17], [8.14, 7.87, 8.06], [7.36, 3.62, 10.28], [6.86, 4.76, 4.01], [6.34, 3.1, 6.18], [9.97, 9.84, 8.3], [0.6, 0.03, 3.69]], "Si": [[9.13, 5.91, 7.24], [3.36, 4.97, 0.26], [4.74, 4.63, 6.92], [8.96, 1.52, 1.86], [0.84, 4.85, 3.34]]}}, "density": {"method": "The volume that VASP's r²SCAN gave after the learned potential's quench.", "known_error": "Against 31 measured amorphous metals it was 3% high on average, and its root-mean-square error in a change was 9%.", "g_per_cm3": 12.6}, "resistivity": {"method": "Calculated by the Kubo–Greenwood formula, in r²SCAN without spin, by our plane-wave PAW DFT code, at 500 eV on a shifted 3×3×3 mesh. The formula's delta function is broadened to a half-width of 0.1 eV at 1/e of its height. The conductivity is averaged over the axes. The structure is VASP's relaxed one, with no thermal motion, so the temperature enters only by the Fermi function. Spin–orbit coupling, localisation beyond the cell, and a real sample's impurities, voids and surfaces are left out.", "known_error": "It narrowly missed our bar on 93 measured amorphous metals with under 40% of Mn, Fe and Co. It was about 10% low on average, and the root-mean-square error of the logarithm was 26% (32% among films), against 53% for one constant. By a split made afterwards, the 71 that are based on transition metals give 21% against 28%, with 83% of clearly different pairs in the right order, where our bar is 85%. All ten that measure over 300 µΩ cm came out at 0.4 to 0.7 of that. Only one of the 93 held nitrogen, and none was a boride or phosphide of an early transition metal.", "at_300_k_microohm_cm": 129.0, "at_other_broadenings_microohm_cm": {"0.05 eV": 129.0, "0.2 eV": 125.0, "0.4 eV": 121.0}, "notes_on_the_results": {"cautions": ["Among the checked alloys that were calculated at 100 to 200 µΩ cm, one constant did as well as this method (22%), so a small difference from another such alloy may not be real."]}}, "density_of_states": {"method": "Our sums over the same levels, in r²SCAN without spin, by our plane-wave PAW DFT code, each broadened by exp(−x²/s²) with s = 0.15 eV, and counting both spins.", "known_error": "It wasn't checked against measurements. A measured Sommerfeld coefficient is larger than the bare one, by the electrons' coupling to vibrations and spins.", "at_the_fermi_level_per_ev_and_atom": 1.0}, "run_times": ["r²SCAN ground state and Kubo–Greenwood sums in our DFT code (100 atoms): 184 s on 16 vCPUs (AMD EPYC)."]}